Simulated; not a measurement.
{"formula": "BaNi2P4", "space_group": "I4/mmm", "property": "pair of antisites", "of": {"defect": "Ba and Ni on each other's sites", "ends_as": "another defect, in which an exchanged atom lies far from the site that it was given", "charge": 0}, "method": {"name": "r²SCAN supercell, relaxed in a fixed cell", "program": "dft", "known_error": "It wasn't checked against measurement; in our tests larger cells changed it by up to 0.52 eV, and may change it by more where the two atoms aren't neighbours or leave their sites."}, "notes": ["Two nearby atoms of unlike elements, from among Ba and Ni, were exchanged in a supercell of 56 atoms that repeats every 10.9 Å, and all atoms were relaxed in the fixed cell."], "caution": "Some of these results are doubtful; see the notes after them.", "values": {"energy_to_exchange_two_nearby_atoms_eV": 5.35}, "structure": {"cell": {"a": 6.538, "c": 5.744}, "sites": [["Ba", "2a", 0, 0, 0], ["Ni", "4d", 0, 0.5, 0.25], ["P", "8j", 0.257, 0.5, 0]], "relaxed_in": "r²SCAN", "starting_structure": "a calculated one from the Materials Project"}, "ground_state": {"method": "r²SCAN", "program": "dft", "energy_above_hull_meV_per_atom": 0, "magnetic_order": "none"}, "notes_on_the_results": {"notes": ["The cheapest pair that stays exchanged is Ba–Ni (5.41 Å), whose exchange takes 5.35 eV.", "The exchanged Ni ends 2.0 Å from the site that it was given, so the energy is that of what the swap turns into, and not of a plain pair of antisites. The distances that shorten by 0.4 Å or more, to under 3.6 Å, are 1 Ba–Ni from 3.57 to 3.14 Å, 2 Ba–P from 3.91 to 3.14 Å, 2 Ni–P from 3.28 to 2.25 Å, 2 Ba–P from 3.68 to 3.25 Å, 2 Ni–P from 3.68 to 2.33 Å, 2 Ni–Ni from 3.57 to 2.52 Å and 8 more, which may include new bonds. In all, 1 Ni, 1 Ba and 1 P move by 1.1 to 2.0 Å.", "A learned potential (PET-OMat) gave DFT its first guess. It also pushed the atoms around this pair to look for other minima, and the lowest that it reached in that way led DFT to the form that counts. Also relaxed: Ba–Ni (5.41 Å) from its first guess, 0.31 eV higher. That comparison is only on the relaxation's coarser k-points. Ba–Ni (3.57 Å) doesn't count, since on relaxing one of the two atoms goes back to its own site. But the exchange of Ba–Ni (3.57 Å) then leaves another defect, with an atom of Ni 1.9 Å from the nearest Ni site. That takes only about 3.8 eV, on the relaxation's k-points and with no further check, so the crystal may disorder more easily than its swap suggests."]}, "run_times": {"this_property": ["The learned potential PET-OMat, relaxations of a supercell with an antisite pair, 2 runs (56 atoms, 1 defect position): 38 to 48 s each on 16 vCPUs (AMD EPYC).", "r²SCAN relaxation in a fixed cell, 4 runs (56 atoms, 3×3×3 k-mesh): from 66 s (6 steps) to 2.4 min (21 steps) on 16 vCPUs (AMD EPYC), summing to 6.2 min.", "r²SCAN single point, 7 runs (56 atoms): from 59 s (3×3×3 k-mesh, spin-polarised) to 3.6 min (192 k-points) on 16 vCPUs (AMD EPYC), summing to 11 min.", "r²SCAN single point, 2 runs (7 atoms): 5 s (6×6×6 k-mesh) and 11 s (1,536 k-points) on 4 vCPUs (AMD EPYC).", "Together these used 5.0 vCPU-hours.", "Its runs, timed or not, include those on the perfect crystal."]}}